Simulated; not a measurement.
{"formula": "RuSbP", "space_group": "P2_1/c", "property": "relaxed structure and formation energy", "method": {"name": "r²SCAN", "program": "dft", "known_error": "On compounds other than oxides and halides in our tests, it missed measured formation enthalpies by 0.06 eV per atom and volumes by 1.6% on average. Its competing phases and elements may have used any of our builds. Put on one zero, their energies agreed within 0.13 meV per atom in nine of ten, but about one magnetic run in fifty ended in another state."}, "notes": ["A learned potential took the relaxation's first steps, and DFT finished it. No distortion of lower symmetry was looked for, except any that an order of spins or orbitals brings, so the crystal may be unstable against one.", "The values with spin–orbit coupling rest on a further run, with no atom moved. All the others leave it out.", "The hull is built from a list of measured and predicted phases of these elements, in the same method. Most of those were relaxed by a learned potential and then loosely by DFT, which in a few left the potential's cell as it was.", "In our tests the cohesive energies of 22 transition metals missed by 0.4 eV per atom on average, and a compound carries its elements' errors in proportion.", "The states at the Fermi level are averaged over about 0.1 eV.", "Our list of phases has no other structure of this formula, so none was compared."], "values": {"formation_energy_eV_per_atom": -0.386, "energy_above_hull_meV_per_atom": 102, "cohesive_energy_eV_per_atom": 4.46, "band_gap_eV": 0.0, "states_at_fermi_level_per_eV_per_atom": 0.52, "unenhanced_sommerfeld_coefficient_mJ_per_K2_per_mol_of_atoms": 1.22, "density_g_per_cm3": 7.53, "volume_Å3_per_atom": 18.67, "magnetic_order": "none", "formation_energy_with_spin_orbit_eV_per_atom": -0.385, "band_gap_with_spin_orbit_eV": 0.0, "states_at_fermi_level_with_spin_orbit_per_eV_per_atom": 0.52, "dimensions_of_bonding": 3, "is_polar": false, "nearest_neighbours_Å": {"Ru–P": 2.29, "Sb–P": 2.63}, "neighbours": {"Ru": "3 P (1 at 2.29 and 2 at 2.31 Å), 3 Sb (1 at 2.68, 1 at 2.72 and 1 at 2.74 Å) and 1 Ru at 2.81 Å", "Sb": "1 P at 2.63 Å and 3 Ru (1 at 2.68, 1 at 2.72 and 1 at 2.74 Å) [3 more P at 3.37 to 3.47 Å]", "P": "3 Ru (1 at 2.29 and 2 at 2.31 Å) and 1 Sb at 2.63 Å"}, "shortest_distances_of_other_pairs_Å": {"Sb–Sb": 3.25}, "lowest_mixture_of_other_formulas": [{"formula": "RuP2", "space_group": "Pnnm", "share_of_atoms": 0.5, "formation_energy_eV_per_atom": -0.69, "structure_is_from": "the Materials Project"}, {"formula": "RuSb2", "space_group": "Pnnm", "share_of_atoms": 0.5, "formation_energy_eV_per_atom": -0.286, "structure_is_from": "the Materials Project"}], "energy_above_that_mixture_meV_per_atom": 102}, "structure": {"cell": {"a": 6.164, "b": 6.219, "c": 6.204, "beta": 109.62}, "sites": [["Ru", "4e", 0.1991, 0.0179, 0.1938], ["Sb", "4e", 0.3528, 0.6186, 0.1393], ["P", "4e", 0.1446, 0.1489, 0.8339]], "relaxed_in": "r²SCAN", "before_relaxation": {"source": "a calculated one from the Alexandria database", "space_group": "P2_1/c", "cell": {"a": 6.168, "b": 6.268, "c": 6.242, "beta": 109.54}, "sites": [["Ru", "4e", 0.1987, 0.0187, 0.1953], ["Sb", "4e", 0.3509, 0.6202, 0.1376], ["P", "4e", 0.1462, 0.1508, 0.8366]]}}, "notes_on_the_results": {"notes": ["Through its 3 P, Ru shares an edge with 1 Ru, and corners with 4 Ru (Ru–P–Ru 128 to 134°). That count leaves out Sb.", "The formation energy is relative to hcp Ru, rhombohedral Sb and black P (measured enthalpies usually start from red P or else from white P, which lies higher).", "No lower state came from starting with parallel or opposed spins."]}, "run_times": {"relaxation_and_ground_state": ["The learned potential PET-MAD, first guess at the structure, which DFT may not use (12 atoms): 11 s on 4 vCPUs (AMD EPYC).", "r²SCAN single point, 3 runs (12 atoms): from 14 s to 21 s (both of those: 144 k-points, light settings) on 4 vCPUs (Intel Xeon), summing to 52 s.", "r²SCAN single point, 9 runs: from 5 s (12 atoms, 144 k-points, spin-polarised, light settings) to 22 s (12 atoms, 392 k-points) on 16 vCPUs, summing to 2.4 min.", "r²SCAN relaxation (12 atoms, 180 k-points, 8 steps): 19 s on 16 vCPUs (Intel Xeon).", "r²SCAN single point with band energies (12 atoms, 192 k-points, bands at 311 k-points): 20 s on 16 vCPUs (Intel Xeon).", "r²SCAN single point with density of states (12 atoms, 90 k-points, 720-point k-mesh for the density of states): 11 s on 16 vCPUs (Intel Xeon).", "r²SCAN+SOC single point with density of states (12 atoms, 90 k-points, 720-point k-mesh for the density of states): 55 s on 16 vCPUs (Intel Xeon).", "Together these used 71 vCPU-minutes."]}}